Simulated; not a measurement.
{"formula": "Zn2Fe3RhO8", "space_group": "R-3m", "property": "surface energy and band edges", "of": {"face": "(0 1 -1 2)", "terminations": ["2 O, with FeRh at 0.08 Å beneath it as cut", "Zn, with Fe2O4 at 1.04 Å beneath it as cut"]}, "method": {"name": "r²SCAN+U (U = 2.5 eV on Fe) on a slab", "program": "dft"}, "notes": ["The cut breaks 8.4 Fe–O (2.03 Å), 5.6 Zn–O (1.98 Å) and 2.8 Rh–O (2.05 Å) bonds per nm², for the two new faces together.", "The slab's two sides differ, so its energy and stress are their means, and any pair of numbers is in the order of the terminations.", "With a U, the d or f electrons at a face may have several states, and no other was sought.", "The slab is bare and stoichiometric. A learned potential (PET-OMat) chose its cut.", "The remaining notes are on the crystal's structure and ground state.", "In our tests on oxides, the gap in r²SCAN with a U missed measured ones by 0.5 eV on average, and was about as often too wide as too narrow.", "r²SCAN+U can choose the wrong magnetic order, or give one to a crystal that really has none."], "caution": "Some of these results are doubtful; see the notes after them.", "values": {"mean_surface_energy_J_per_m2": null, "ionisation_energy_eV": null, "electron_affinity_eV": null}, "structure": {"cell": {"a": 5.986, "c": 14.63}, "sites": [["Zn", "6c", 0, 0, 0.373], ["Fe", "9d", 0.5, 0, 0.5], ["Rh", "3a", 0, 0, 0], ["O", "6c", 0, 0, 0.2395], ["O", "18h", 0.155, 0.845, 0.0874]], "relaxed_in": "r²SCAN+U (U = 2.5 eV on Fe)", "starting_structure": "a guess, made by putting other elements into another crystal's structure, and relaxing or resizing it with learned potentials", "slab": {"atoms": 140, "thickness_A": 21.1, "surface_cell": {"a": 5.99, "b": 11.95, "gamma": 90.0}}}, "ground_state": {"method": "r²SCAN+U", "program": "dft", "energy_above_hull_meV_per_atom": 0, "magnetic_order": "antiferromagnetic"}, "notes_on_the_results": {"notes": ["Those differ slightly, which adds to the error of any difference between the runs, and can by itself fail a check.", "As cut, the slab has an electric field inside, from a polar cut or from charge that passes between its sides, and it wasn't relaxed. Another termination of this face needn't have one. Such a field tilts a slab's levels, and makes its energy depend on its thickness. So its figures are unreliable, and none is given as a value."], "on_the_method": {"known_error": "None applies, since it gives no value."}}, "run_times": {"this_property": ["The learned potential PET-OMat, first guess at the structure, which DFT may not use (28 atoms): 15 s on 4 vCPUs (AMD EPYC).", "The learned potential PET-OMat, screening and relaxations of candidate slabs, 4 runs: from 52 s (at most 96 atoms, 1 face) to 11 min (at most 200 atoms, 8 faces) on 16 vCPUs (AMD EPYC), summing to 18 min.", "r²SCAN+U single point, 17 runs (spin-polarised): from 39 s (28 atoms, 120 k-points) to 39 min (140 atoms, 50 k-points, cell with vacuum) on 16 vCPUs (AMD EPYC), summing to 2.2 h.", "r²SCAN+U single point, 3 runs (28 atoms, spin-polarised): from 48 s to 68 s (both of those: 48 k-points) on 4 vCPUs (AMD EPYC), summing to 2.9 min.", "r²SCAN+U single point, 3 runs (140 atoms, spin-polarised, cell with vacuum): from 17 min (60 k-points) to 31 min (50 k-points) on 32 vCPUs (AMD EPYC), summing to 69 min.", "r²SCAN+U relaxation in a fixed cell, 5 runs (spin-polarised, cell with vacuum): from 51 s (56 atoms, 9 k-points, 5 steps) to 6.5 min (84 atoms, 28 k-points, 3 steps) on 16 vCPUs (AMD EPYC), summing to 19 min.", "r²SCAN+U relaxation in a fixed cell (140 atoms, 28 k-points, spin-polarised, cell with vacuum, 4 steps): 9.4 min on 32 vCPUs (AMD EPYC).", "r²SCAN+U single point with band energies (140 atoms, 15 k-points, bands at 18 k-points, spin-polarised, cell with vacuum): 12 min on 16 vCPUs (AMD EPYC).", "r²SCAN+U single point with band energies (28 atoms, 36 k-points, bands at 1 k-point, spin-polarised): 24 s on 4 vCPUs (AMD EPYC).", "r²SCAN+U single point with band energies (140 atoms, 60 k-points, bands at 18 k-points, spin-polarised, cell with vacuum): 24 min on 32 vCPUs (AMD EPYC).", "HSE06 single point with band energies (28 atoms, 36 k-points, bands at 2 k-points, spin-polarised): 79 s on 16 vCPUs (AMD EPYC).", "HSE06 single point, 3 runs (spin-polarised, cell with vacuum): from 20 min (84 atoms, 6 k-points) to 29 min (56 atoms, 16 k-points) on 16 vCPUs (AMD EPYC), summing to 74 min.", "r²SCAN+U relaxation in a fixed cell, with its SCF unconverged (56 atoms, 49 k-points, spin-polarised, cell with vacuum): 13 min on 16 vCPUs (AMD EPYC).", "r²SCAN+U relaxation in a fixed cell (56 atoms, 49 k-points, spin-polarised, cell with vacuum, 4 steps): 34 min on 32 vCPUs (AMD EPYC).", "r²SCAN+U relaxation in a fixed cell (84 atoms, 49 k-points, spin-polarised, cell with vacuum, 5 steps): 61 min on 16 vCPUs (AMD EPYC).", "r²SCAN+U single point, 3 runs (spin-polarised, cell with vacuum): from 1.9 min (56 atoms, 16 k-points) to 31 min (84 atoms, 100 k-points) on 16 vCPUs (AMD EPYC), summing to 41 min.", "r²SCAN+U single point with band energies (84 atoms, 100 k-points, bands at 12 k-points, spin-polarised, cell with vacuum): 41 min on 16 vCPUs (AMD EPYC).", "Together these used 181 vCPU-hours.", "These runs were for 6 cuts of its faces together."]}}